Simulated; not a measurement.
{"material": "Ni₂In on ZnO(10-10)", "family": "contacts to zinc oxide and gallium oxide", "design": {"semiconductor": "ZnO", "face": "(10-10)", "contact": "Ni2In"}, "name": "Ni₂In on ZnO(10-10)", "semiconductor": "ZnO", "semiconductor_face": "(10-10)", "contact": "Ni2In", "contact_structure": "relaxed from COD 7063465", "contact_space_group": "P6_3/mmc", "spin": "none, so any magnetic order is left out", "terminating_element": null, "segregated_element": null, "method": "Periodic cells of alternating semiconductor and contact, each with two interfaces and its own orientation of the contact, which takes the strain. The learned potential PET-MAD chose each cell's endings and arrangement. Our DFT code then relaxed all but the semiconductor's middle in r²SCAN (PAW, 480 eV). A barrier joins r²SCAN's Fermi level to the bulk's HSE06 band edges through the electrostatic potential in that middle, with spin–orbit coupling in the valence edge. It and the interface energy are means of the cell's two interfaces. The interface energy is against the bulk semiconductor and a bulk supercell of the strained contact that is free to distort, at the chemical potentials given, which are in the middle of any range that is left free, and against the pure element for any added atoms. That supercell has the area in which the cell was searched, and is at least 8 Å thick. The interface energy with no reservoir has each cell at the potentials that favour it least, of those that the two crystals allow. A relaxation has settled once its forces are under 0.12 eV/Å and the next step promises under 0.03 eV, or once they are under 0.35 eV/Å and two steps have gained under 0.03 eV.", "check_against_measurements": {"summary": "This method failed its comparison with measurements on such contacts. Against published electron barriers of 28 contacts on ZnO and β-Ga₂O₃, it was 0.57 eV off (root mean square), and 0.28 eV too low on average. The difference between two contacts was 0.75 eV off, which is worse than the 0.25 eV of predicting none, as it makes barriers vary with the metal far more than measured ones do. Compounds and interface energies are unchecked. That comparison came before the search was made to favour stoichiometric faces, and a rerun of most of its cases was still worse than predicting none. The calculated gaps of ZnO and β-Ga₂O₃ are only 2.50 and 4.19 eV, against a measured 3.35 (as quoted in Allen's thesis, University of Canterbury, 2008) and 4.88 (as quoted by Mock et al., Physical Review B 96, 245205, 2017), so hole barriers are probably too low. So these values are this method's, and aren't known to be a real contact's.", "properties": {}}, "notes": ["with one cell, the barrier is that of the arrangement found, and another search could give a different one", "every interface is clean and at 0 K; the search lets the outer 3 to 4 Å of each crystal mix, which for a reactive metal can take up most or all of the contact, as that may be only 11 Å thick", "the search is short and can miss the lowest arrangement, and the barriers have no image lowering or band bending", "the k-mesh is shifted to leave out the zone's centre, so states at a band's very edge aren't sampled; a negative barrier means that the Fermi level lies in the band, and its size is rough", "VASP supplied the band edges' small steps from the k-mesh to the true extrema, and the spin–orbit shift", "in choosing the cells, any more or less O than a stoichiometric face has was priced at whichever end of the semiconductor's range of chemical potentials favours it least"], "caution": "Some of these results are doubtful; see the notes after them.", "electron_barrier_eV": 0.07, "hole_barrier_eV": 2.43, "hse06_band_gap_eV": 2.5, "interface_energy_J_per_m2": 0.92, "interface_energy_with_no_reservoir_J_per_m2": 0.93, "values_are": "means over the cells", "cells_without_a_result": 0, "barrier_standard_error_eV": 0.27, "barrier_standard_error_is": "from the 0.27 eV by which such a contact's cells usually scatter", "chemical_potentials_against_the_elements_eV": {"Zn": -1.64, "O": -1.64, "Ni": -0.01, "In": -0.02}, "cells": [{"contact_face": "(10-10)", "contact_strains_percent": [1.3, 0.8], "area_angstrom2": 67.7, "formula": "In24Ni38O64Zn64", "electron_barrier_eV": 0.07, "hole_barrier_eV": 2.43, "interface_energy_J_per_m2": 0.92, "k_mesh": [6, 2, 1], "largest_force_eV_per_angstrom": 0.035, "relaxation_settled": true, "thickest_mixed_layer_angstrom": 0.0, "contact_atoms": 62, "contact_atoms_over_3.6_angstrom_from_the_semiconductors": 44, "structure_from_the_learned_potential": {"lattice_angstrom": [[0.0, 5.226, 0.0], [-12.955, 0.0, 0.0], [5.507, -0.085, 36.242]], "species": ["Ni", "Ni", "Ni", "Ni", "Ni", "Ni", "Ni", "Ni", "Ni", "In", "In", "In", "Ni", "In", "In", "In", "Zn", "Zn", "O", "O", "Zn", "Zn", "O", "O", "O", "O", "O", "Zn", "Zn", "Zn", "O", "Zn", "O", "Zn", "Zn", "Zn", "O", "O", "Zn", "O", "O", "O", "O", "O", "Zn", "Zn", "Zn", "Zn", "Zn", "O", "Zn", "O", "Zn", "O", "Zn", "O", "Zn", "O", "Zn", "O", "Zn", "O", "Zn", "O", "Zn", "O", "Zn", "O", "Zn", "O", "Zn", "O", "Zn", "O", "Zn", "O", "Zn", "O", "Zn", "O", "Zn", "O", "Zn", "O", "Zn", "O", "Zn", "O", "Zn", "O", "Zn", "O", "Zn", "O", "Zn", "O", "Zn", "O", "Zn", "O", "Zn", "O", "Zn", "O", "Zn", "O", "Zn", "O", "Zn", "O", "Zn", "O", "Zn", "Zn", "Zn", "Zn", "O", "O", "O", "O", "O", "Zn", "O", "O", "Zn", "Zn", "Zn", "O", "Zn", "O", "Zn", "Zn", "Zn", "O", "O", "O", "O", "O", "Zn", "O", "O", "Zn", "Zn", "Zn", "In", "In", "In", "Ni", "In", "In", "In", "Ni", "Ni", "Ni", "Ni", "Ni", "Ni", "Ni", "Ni", "Ni", "In", "In", "In", "Ni", "Ni", "Ni", "Ni", "Ni", "Ni", "In", "In", "In", "Ni", "Ni", "Ni", "Ni", "Ni", "Ni", "In", "In", "In", "Ni", "Ni", "Ni", "Ni", "Ni", "Ni", "In", "In", "In"], "cartesian_positions_angstrom": [[-6.518, 1.444, -14.728], [-10.836, 3.578, -14.502], [-2.187, 3.348, -14.408], [-2.169, 0.856, -14.431], [-10.834, 0.958, -14.439], [-6.485, 4.095, -14.566], [-12.978, 1.965, -13.587], [-8.58, 1.97, -13.408], [-4.416, 1.869, -13.383], [-8.869, 4.672, -13.125], [-4.093, 4.568, -13.107], [-13.022, 4.639, -13.273], [-6.471, 0.377, -12.574], [-10.868, 2.322, -12.213], [-2.113, 2.143, -12.138], [-6.493, 2.878, -11.979], [-5.004, 5.281, -10.418], [-7.943, 5.273, -10.418], [-11.27, 3.152, -10.237], [-1.699, 3.148, -10.24], [-1.68, 5.102, -10.235], [-11.287, 5.094, -10.124], [-5.002, 3.28, -10.204], [-7.954, 3.273, -10.204], [-9.637, 0.584, -9.429], [-3.313, 0.584, -9.428], [-12.967, 0.539, -9.41], [-0.014, 2.533, -9.377], [-3.411, 2.582, -9.333], [-9.549, 2.578, -9.343], [-6.478, 0.666, -9.224], [-6.475, 2.622, -9.078], [-12.955, 3.2, -7.534], [-3.268, 5.209, -7.504], [-9.684, 5.206, -7.494], [-12.964, 5.181, -7.456], [-9.71, 3.224, -7.497], [-3.248, 3.226, -7.49], [-6.477, 5.231, -7.382], [-6.478, 3.271, -7.278], [-1.631, 0.608, -6.584], [-11.33, 0.604, -6.59], [-4.828, 0.636, -6.522], [-8.126, 0.636, -6.52], [-11.335, 2.595, -6.559], [-1.622, 2.598, -6.556], [-8.139, 2.608, -6.47], [-4.818, 2.607, -6.467], [-4.856, 0.007, -4.645], [-4.85, 3.262, -4.634], [-1.624, 0.005, -4.674], [-1.616, 3.243, -4.701], [-11.333, 0.005, -4.676], [-11.338, 3.243, -4.704], [-8.098, 0.007, -4.643], [-8.105, 3.261, -4.636], [-6.478, 2.62, -3.74], [-6.478, 0.64, -3.74], [-3.239, 2.62, -3.74], [-3.239, 0.64, -3.74], [0.0, 2.62, -3.74], [0.0, 0.64, -3.74], [-9.716, 2.62, -3.74], [-9.716, 0.64, -3.74], [-3.239, 0.008, -1.87], [-3.239, 3.253, -1.87], [0.0, 0.008, -1.87], [0.0, 3.253, -1.87], [-9.716, 0.008, -1.87], [-9.716, 3.253, -1.87], [-6.478, 0.008, -1.87], [-6.478, 3.253, -1.87], [-4.858, 2.62, -0.935], [-4.858, 0.64, -0.935], [-1.619, 2.62, -0.935], [-1.619, 0.64, -0.935], [-11.336, 2.62, -0.935], [-11.336, 0.64, -0.935], [-8.097, 2.62, -0.935], [-8.097, 0.64, -0.935], [-1.619, 0.008, 0.935], [-1.619, 3.253, 0.935], [-11.336, 0.008, 0.935], [-11.336, 3.253, 0.935], [-8.097, 0.008, 0.935], [-8.097, 3.253, 0.935], [-4.858, 0.008, 0.935], [-4.858, 3.253, 0.935], [-3.239, 2.62, 1.87], [-3.239, 0.64, 1.87], [0.0, 2.62, 1.87], [0.0, 0.64, 1.87], [-9.716, 2.62, 1.87], [-9.716, 0.64, 1.87], [-6.478, 2.62, 1.87], [-6.478, 0.64, 1.87], [0.0, 0.008, 3.74], [0.0, 3.253, 3.74], [-9.716, 0.008, 3.74], [-9.716, 3.253, 3.74], [-6.478, 0.008, 3.74], [-6.478, 3.253, 3.74], [-3.239, 0.008, 3.74], [-3.239, 3.253, 3.74], [-1.615, 2.619, 4.676], [-1.622, 0.632, 4.7], [-11.338, 2.623, 4.648], [-11.343, 0.651, 4.631], [-8.095, 2.622, 4.646], [-8.088, 0.65, 4.635], [-4.861, 2.619, 4.678], [-4.856, 0.631, 4.703], [-8.052, 5.225, 6.469], [-11.376, 5.224, 6.464], [-1.62, 5.213, 6.555], [-4.858, 5.211, 6.558], [-11.367, 3.253, 6.524], [-8.065, 3.253, 6.523], [-4.864, 3.22, 6.59], [-1.609, 3.224, 6.583], [-9.716, 0.665, 7.271], [-9.717, 2.626, 7.384], [0.009, 0.619, 7.482], [-6.483, 0.616, 7.497], [-3.232, 2.573, 7.459], [-12.929, 2.602, 7.507], [-6.506, 2.599, 7.501], [-3.24, 0.591, 7.534], [-9.717, 5.241, 9.069], [-9.715, 3.286, 9.227], [-12.782, 5.197, 9.321], [-6.64, 5.199, 9.345], [-3.228, 5.149, 9.377], [-3.229, 3.155, 9.407], [-12.888, 3.198, 9.433], [-6.55, 3.206, 9.433], [-11.193, 0.673, 10.197], [-8.24, 0.672, 10.194], [-1.57, 2.49, 10.248], [-1.535, 0.535, 10.23], [-4.925, 0.547, 10.241], [-4.902, 2.492, 10.147], [-11.193, 2.673, 10.411], [-8.242, 2.671, 10.415], [-9.7, 0.275, 11.959], [-5.328, 4.948, 12.224], [-1.08, 4.742, 12.112], [-9.716, 2.996, 12.558], [-3.136, 1.966, 13.19], [-12.086, 1.936, 13.113], [-7.311, 2.086, 13.129], [-7.627, 4.596, 13.384], [-11.758, 4.464, 13.38], [-3.188, 4.515, 13.527], [-9.721, 1.463, 14.532], [-1.051, 3.421, 14.4], [-5.348, 3.624, 14.482], [-1.038, 0.688, 14.401], [-5.333, 1.025, 14.512], [-9.667, 4.025, 14.722], [-11.713, 5.408, 15.759], [-3.242, 5.362, 15.87], [-7.67, 5.571, 15.705], [-11.832, 2.861, 15.558], [-3.243, 2.824, 15.624], [-7.462, 2.998, 15.599], [-0.98, 4.452, 16.714], [-5.531, 4.754, 16.72], [-9.67, 5.333, 17.245], [-1.022, 1.945, 16.677], [-5.376, 2.22, 16.988], [-9.668, 2.662, 16.998], [-3.123, 3.738, 18.012], [-7.53, 3.925, 17.991], [-11.851, 3.872, 18.045], [-3.175, 1.214, 18.239], [-7.509, 1.185, 18.172], [-11.794, 1.261, 18.191], [-1.014, 5.236, 19.224], [-5.253, 4.683, 19.272], [-9.694, 4.539, 19.563], [-0.986, 2.678, 19.013], [-5.195, 1.955, 19.57], [-9.688, 1.815, 19.484], [-3.202, 5.505, 20.666], [-7.416, 5.451, 20.512], [-11.83, 5.42, 20.702], [-3.022, 2.851, 20.494], [-7.456, 2.764, 20.323], [-11.903, 2.743, 20.488]]}, "structure_relaxed_in_r2scan": {"lattice_angstrom": [[0.0, 5.226, 0.0], [-12.955, 0.0, 0.0], [5.499, -0.081, 36.218]], "species": ["Ni", "Ni", "Ni", "Ni", "Ni", "Ni", "Ni", "Ni", "Ni", "In", "In", "In", "Ni", "In", "In", "In", "Zn", "Zn", "O", "O", "Zn", "Zn", "O", "O", "O", "O", "O", "Zn", "Zn", "Zn", "O", "Zn", "O", "Zn", "Zn", "Zn", "O", "O", "Zn", "O", "O", "O", "O", "O", "Zn", "Zn", "Zn", "Zn", "Zn", "O", "Zn", "O", "Zn", "O", "Zn", "O", "Zn", "O", "Zn", "O", "Zn", "O", "Zn", "O", "Zn", "O", "Zn", "O", "Zn", "O", "Zn", "O", "Zn", "O", "Zn", "O", "Zn", "O", "Zn", "O", "Zn", "O", "Zn", "O", "Zn", "O", "Zn", "O", "Zn", "O", "Zn", "O", "Zn", "O", "Zn", "O", "Zn", "O", "Zn", "O", "Zn", "O", "Zn", "O", "Zn", "O", "Zn", "O", "Zn", "O", "Zn", "O", "Zn", "Zn", "Zn", "Zn", "O", "O", "O", "O", "O", "Zn", "O", "O", "Zn", "Zn", "Zn", "O", "Zn", "O", "Zn", "Zn", "Zn", "O", "O", "O", "O", "O", "Zn", "O", "O", "Zn", "Zn", "Zn", "In", "In", "In", "Ni", "In", "In", "In", "Ni", "Ni", "Ni", "Ni", "Ni", "Ni", "Ni", "Ni", "Ni", "In", "In", "In", "Ni", "Ni", "Ni", "Ni", "Ni", "Ni", "In", "In", "In", "Ni", "Ni", "Ni", "Ni", "Ni", "Ni", "In", "In", "In", "Ni", "Ni", "Ni", "Ni", "Ni", "Ni", "In", "In", "In"], "cartesian_positions_angstrom": [[-6.516, 1.431, -14.712], [-10.795, 3.55, -14.498], [-2.206, 3.306, -14.403], [-2.183, 0.822, -14.424], [-10.82, 0.937, -14.433], [-6.488, 4.086, -14.584], [-12.985, 1.9, -13.542], [-8.584, 1.972, -13.394], [-4.407, 1.871, -13.371], [-8.84, 4.677, -13.144], [-4.128, 4.572, -13.148], [-13.029, 4.588, -13.279], [-6.471, 0.398, -12.566], [-10.872, 2.315, -12.217], [-2.121, 2.125, -12.128], [-6.489, 2.903, -11.98], [-5.016, 5.308, -10.443], [-7.927, 5.299, -10.443], [-11.27, 3.183, -10.24], [-1.7, 3.187, -10.237], [-1.672, 5.138, -10.263], [-11.294, 5.123, -10.138], [-5.01, 3.313, -10.186], [-7.946, 3.306, -10.185], [-9.64, 0.607, -9.436], [-3.31, 0.61, -9.432], [-12.965, 0.562, -9.396], [-0.016, 2.556, -9.399], [-3.411, 2.607, -9.351], [-9.548, 2.601, -9.366], [-6.478, 0.687, -9.216], [-6.474, 2.639, -9.072], [-12.956, 3.21, -7.529], [-3.27, 5.22, -7.533], [-9.68, 5.217, -7.522], [-12.965, 5.191, -7.472], [-9.71, 3.235, -7.494], [-3.248, 3.238, -7.483], [-6.475, 5.237, -7.4], [-6.478, 3.28, -7.256], [-1.633, 0.614, -6.58], [-11.326, 0.61, -6.588], [-4.825, 0.64, -6.516], [-8.128, 0.64, -6.516], [-11.336, 2.6, -6.572], [-1.622, 2.602, -6.568], [-8.143, 2.611, -6.477], [-4.815, 2.61, -6.474], [-4.855, 0.006, -4.657], [-4.851, 3.262, -4.626], [-1.624, 0.006, -4.688], [-1.617, 3.244, -4.695], [-11.332, 0.006, -4.691], [-11.338, 3.244, -4.699], [-8.099, 0.006, -4.655], [-8.105, 3.261, -4.629], [-6.478, 2.62, -3.74], [-6.478, 0.64, -3.74], [-3.239, 2.62, -3.74], [-3.239, 0.64, -3.74], [0.0, 2.62, -3.74], [0.0, 0.64, -3.74], [-9.716, 2.62, -3.74], [-9.716, 0.64, -3.74], [-3.239, 0.008, -1.87], [-3.239, 3.253, -1.87], [0.0, 0.008, -1.87], [0.0, 3.253, -1.87], [-9.716, 0.008, -1.87], [-9.716, 3.253, -1.87], [-6.478, 0.008, -1.87], [-6.478, 3.253, -1.87], [-4.858, 2.62, -0.935], [-4.858, 0.64, -0.935], [-1.619, 2.62, -0.935], [-1.619, 0.64, -0.935], [-11.336, 2.62, -0.935], [-11.336, 0.64, -0.935], [-8.097, 2.62, -0.935], [-8.097, 0.64, -0.935], [-1.619, 0.008, 0.935], [-1.619, 3.253, 0.935], [-11.336, 0.008, 0.935], [-11.336, 3.253, 0.935], [-8.097, 0.008, 0.935], [-8.097, 3.253, 0.935], [-4.858, 0.008, 0.935], [-4.858, 3.253, 0.935], [-3.239, 2.62, 1.87], [-3.239, 0.64, 1.87], [0.0, 2.62, 1.87], [0.0, 0.64, 1.87], [-9.716, 2.62, 1.87], [-9.716, 0.64, 1.87], [-6.478, 2.62, 1.87], [-6.478, 0.64, 1.87], [0.0, 0.008, 3.74], [0.0, 3.253, 3.74], [-9.716, 0.008, 3.74], [-9.716, 3.253, 3.74], [-6.478, 0.008, 3.74], [-6.478, 3.253, 3.74], [-3.239, 0.008, 3.74], [-3.239, 3.253, 3.74], [-1.614, 2.619, 4.688], [-1.622, 0.632, 4.695], [-11.339, 2.62, 4.658], [-11.343, 0.65, 4.624], [-8.094, 2.62, 4.656], [-8.088, 0.649, 4.629], [-4.862, 2.619, 4.692], [-4.856, 0.631, 4.699], [-8.048, 5.226, 6.477], [-11.38, 5.224, 6.47], [-1.62, 5.216, 6.568], [-4.858, 5.214, 6.574], [-11.371, 3.255, 6.517], [-8.064, 3.255, 6.517], [-4.868, 3.225, 6.587], [-1.607, 3.228, 6.579], [-9.716, 0.671, 7.249], [-9.719, 2.627, 7.398], [0.009, 0.628, 7.477], [-6.484, 0.624, 7.496], [-3.23, 2.58, 7.473], [-12.927, 2.61, 7.535], [-6.512, 2.607, 7.526], [-3.239, 0.598, 7.533], [-9.719, 5.254, 9.063], [-9.717, 3.302, 9.215], [-12.781, 5.22, 9.34], [-6.642, 5.217, 9.37], [-3.224, 5.172, 9.408], [-3.23, 3.179, 9.392], [-12.889, 3.222, 9.436], [-6.551, 3.224, 9.44], [-11.184, 0.701, 10.181], [-8.251, 0.698, 10.178], [-1.576, 2.523, 10.275], [-1.531, 0.572, 10.232], [-4.926, 0.575, 10.247], [-4.895, 2.516, 10.144], [-11.18, 2.696, 10.439], [-8.264, 2.691, 10.442], [-9.702, 0.292, 11.964], [-5.328, 4.971, 12.247], [-1.079, 4.721, 12.113], [-9.72, 3.012, 12.559], [-3.12, 1.91, 13.208], [-12.056, 1.941, 13.156], [-7.347, 2.094, 13.151], [-7.624, 4.605, 13.382], [-11.769, 4.466, 13.373], [-3.186, 4.437, 13.478], [-9.713, 1.447, 14.559], [-1.043, 3.394, 14.414], [-5.369, 3.631, 14.491], [-1.016, 0.651, 14.403], [-5.378, 1.037, 14.534], [-9.669, 4.011, 14.716], [-11.718, 5.388, 15.755], [-3.248, 5.341, 15.815], [-7.672, 5.543, 15.722], [-11.835, 2.843, 15.63], [-3.26, 2.803, 15.646], [-7.465, 2.975, 15.626], [-0.994, 4.434, 16.705], [-5.515, 4.752, 16.722], [-9.683, 5.356, 17.243], [-1.047, 1.921, 16.669], [-5.38, 2.217, 17.0], [-9.659, 2.678, 17.012], [-3.142, 3.78, 18.006], [-7.523, 3.925, 18.013], [-11.849, 3.914, 18.064], [-3.193, 1.219, 18.194], [-7.51, 1.213, 18.172], [-11.8, 1.303, 18.155], [-1.026, 5.266, 19.199], [-5.275, 4.669, 19.27], [-9.671, 4.514, 19.555], [-0.992, 2.719, 18.991], [-5.199, 1.939, 19.57], [-9.684, 1.796, 19.493], [-3.211, 5.498, 20.61], [-7.425, 5.449, 20.488], [-11.826, 5.414, 20.607], [-3.021, 2.837, 20.471], [-7.452, 2.753, 20.354], [-11.913, 2.731, 20.472]]}}], "notes_on_the_results": {"notes": ["at this strain the contact's ideal crystal is unstable, and distorts in the cell as it does in the bulk; the interface energy is rough, since a thin film needn't distort just as that bulk does, and each 0.03 eV an atom between them is worth about 0.2 J/m², or 24% of the interface energy", "at electron barriers under 0.37 eV the Fermi level is inside r²SCAN's own conduction band, whose electrons may hold the barrier up"]}, "run_times": ["structure search with the learned potential PET-MAD (190 atoms): 1,210 s on 16 vCPUs (AMD EPYC).", "r²SCAN relaxation in our DFT code (190 atoms): 324 s on 16 vCPUs (AMD EPYC).", "r²SCAN single point in our DFT code (190 atoms): 1,020 s on 16 vCPUs (AMD EPYC).", "relaxation of the strained bulk contact with the learned potential PET-MAD (6 atoms): 16 s on 4 vCPUs (AMD EPYC).", "relaxations of a shaken bulk supercell with the learned potential PET-MAD (72 atoms): 105 s on 16 vCPUs (AMD EPYC).", "r²SCAN relaxation of a bulk supercell of the contact in our DFT code (72 atoms): 146 s on 16 vCPUs (Intel Xeon).", "r²SCAN single point of a bulk supercell of the contact in our DFT code, 2 runs (72 atoms): 79 to 111 s each on 16 vCPUs (AMD EPYC, Intel Xeon).", "r²SCAN single points of the bulk references in our DFT code (6 atoms): 5 s on 16 vCPUs (AMD EPYC)."]}